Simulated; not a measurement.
{"formula": "Cs2Cu3HfF12", "space_group": "R-3m", "property": "lattice thermal conductivity", "of": {"temperature_K": 300}, "method": {"name": "harmonic phonons by finite displacements in r²SCAN", "program": "Our DFT code for the forces and phonopy 4.13 for the interpolation, with our own scripts for the force constants and sums", "known_error": "In our tests of r²SCAN, 11 of 136 crystals with a measured structure had an imaginary mode, and in 7 crystals whose lowest mode was at 20i to 73i cm⁻¹, VASP's lay within 9 cm⁻¹ of it."}, "notes": ["Its magnetic state has less symmetry than its space group, as has any distortion that comes with it, which can split modes, and where it makes two kinds of one named point, the softer is listed.", "Wavevectors q are in the reciprocal axes of the conventional cell.", "The values leave out spin–orbit coupling.", "The remaining notes are on the crystal's structure and ground state.", "r²SCAN can choose the wrong magnetic order, or give one to a crystal that really has none."], "caution": "Some of these results are doubtful; see the notes after them.", "structure": {"cell": {"a": 7.13, "c": 20.55}, "sites": [["Cs", "6c", 0, 0, 0.3955], ["Cu", "9d", 0.5, 0, 0.5], ["Hf", "3a", 0, 0, 0], ["F", "18h", 0.1299, 0.8701, 0.1806], ["F", "18h", 0.1348, 0.8652, 0.9458]], "relaxed_in": "r²SCAN", "starting_structure": "a calculated one from the Materials Cloud three-dimensional crystals database, as copied in the data set Massive Atomic Diversity"}, "values": {"conductivity_W_per_m_K": null}, "ground_state": {"method": "r²SCAN", "program": "our DFT code", "energy_above_hull_meV_per_atom": 1, "magnetic_order": "ferrimagnetic", "kind_of_order_is_decided_in_this_method": false}, "notes_on_the_results": {"notes": ["No conductivity was calculated, since the Boltzmann equation needs every phonon to be real.", "There are imaginary modes at 2 of the 6 wavevectors that were calculated. The lowest calculated mode is 27i cm⁻¹ at q = (0, 1/2, 1). It has 89% of its kinetic energy on F and 10% on Cu, and moves the atoms mostly perpendicular to c. F moves furthest. So the crystal would distort at 0 K, unless zero-point motion prevents it. Heat can make such a structure stable, which harmonic phonons can't show.", "The remaining notes are on the crystal's structure and ground state.", "The magnetic order is undecided, since the lowest states are too close to rank with confidence.", "The gap depends on the order: in r²SCAN and on the same k-points, another state, with opposed spins and no net moment, has a gap that is 0.17 eV wider.", "A non-collinear magnetic order, of which none was calculated, is likely to be lower.", "In its magnetic order, a distortion shifts atoms by up to 0.02 Å, which is averaged out in the structure that is given.", "Without a U, the gap in r²SCAN of a compound with moments on an open d shell can be several times too narrow."]}, "run_times": {"this_property": ["Our DFT code, r²SCAN single point, 147 runs (spin-polarised): from 22 s (18 atoms, 128 k-points) to 1.9 min (36 atoms, 64 k-points) on 16 vCPUs (AMD EPYC), summing to 2.9 h.", "Our DFT code, PBEsol+U single point, 4 runs (18 atoms, spin-polarised): from 14 s (3×3×3 k-mesh, light settings) to 23 s (36 k-points) on 4 vCPUs (AMD EPYC), summing to 71 s.", "Our DFT code, PBEsol+U single point (18 atoms, 135 k-points, spin-polarised): 16 s on 16 vCPUs (AMD EPYC).", "Our DFT code, PBEsol+U search for the lowest filling of the orbitals, 2 runs (18 atoms, 2×2×2 k-mesh, spin-polarised, light settings): 10 to 33 s each on 4 vCPUs (AMD EPYC).", "Our DFT code, PBEsol+U relaxation (18 atoms, 36 k-points, spin-polarised, 6 steps): 15 s on 16 vCPUs (AMD EPYC).", "Our DFT code, PBEsol+U single point with band energies, 2 runs (18 atoms, 135 k-points, spin-polarised): 17 s (bands at 21 k-points) and 29 s (bands at 77 k-points) on 16 vCPUs (AMD EPYC).", "Our DFT code, PBEsol+U DFPT permittivity and Born charges with their ground state (18 atoms, 36 k-points, further k-points of its own for the field's response, spin-polarised): 42 s on 16 vCPUs (AMD EPYC).", "phonopy, phonon spectrum and thermal properties from given force constants (18 atoms): 7 s on 4 vCPUs (AMD EPYC).", "phonopy, phonon density of states from given force constants (18 atoms): 3 s on 4 vCPUs (AMD EPYC).", "Together these used 47 vCPU-hours."]}}